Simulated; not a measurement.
{"formula": "GdSc(BO3)2", "space_group": "R-3", "property": "electric field gradients and quadrupole couplings", "method": {"name": "r²SCAN", "program": "dft", "known_error": "In our tests on 74 crystals, none a known magnet or with a U, 83 quadrupole couplings lay typically 10% from the measured ones, but small ones can be far off, and in four salts with nearly degenerate d orbitals Fe's Mössbauer splittings were mostly 1.6 to 3 times too large."}, "notes": ["The gradients are for atoms at rest. Vzz is the tensor's principal value of largest size. A coupling is the size of eQVzz/h, for the isotope's tabulated quadrupole moment Q (Stone, IAEA, INDC(NDS)-0833, 2021).", "Spin–orbit coupling is left out, which can move the gradients at and beside Gd. In our tests it moved some heavy elements' by next to nothing, and Bi's in Bi₂Se₃ by over half.", "The gradient at Gd is less sure than the known error says: in our tests on three metals, Gd's was 0.4 to 1.6 times the measured one.", "The gradients are those of the magnetic state, whose order, uneven filling of the orbitals or slight distortion can give a site a gradient or an asymmetry that the structure's symmetry forbids. Where it makes a site's atoms differ, the largest is given. An NQR line leaves out the hyperfine field of that order, which would split it.", "The remaining notes are on the crystal's structure and ground state.", "The gap in r²SCAN is typically 20 to 30% too narrow, by our tests.", "r²SCAN can choose the wrong magnetic order, or give one to a crystal that really has none."], "caution": "Some of these results are doubtful; see the notes after them.", "values": {"sites": {"Gd": {"Vzz_1e21_V_per_m2": -10.2, "asymmetry": 0.0, "isotope": "155Gd", "quadrupole_coupling_size_MHz": 313, "highest_NQR_line_MHz": 156}, "Sc": {"Vzz_1e21_V_per_m2": -1.56, "asymmetry": 0.0, "isotope": "45Sc", "quadrupole_coupling_size_MHz": 8.32, "highest_NQR_line_MHz": 1.78}, "B": {"Vzz_1e21_V_per_m2": 2.74, "asymmetry": 0.0, "Vzz_axis": "along c", "isotope": "11B", "quadrupole_coupling_size_MHz": 2.69, "highest_NQR_line_MHz": 1.34}, "O": {"Vzz_1e21_V_per_m2": -5.47, "asymmetry": 0.92, "isotope": "17O", "quadrupole_coupling_size_MHz": 3.38, "highest_NQR_line_MHz": 0.907}}}, "structure": {"cell": {"a": 4.898, "c": 16.097}, "sites": [["Gd", "3a", 0, 0, 0], ["Sc", "3b", 0, 0, 0.5], ["B", "6c", 0, 0, 0.2439], ["O", "18f", 0.0252, 0.2929, 0.2454]], "relaxed_in": "r²SCAN", "starting_structure": "a guess, made by putting other elements into another crystal's structure, and relaxing or resizing it with learned potentials"}, "ground_state": {"method": "r²SCAN", "program": "dft", "energy_above_hull_meV_per_atom": 14, "magnetic_order": "ferromagnetic", "kind_of_order_is_decided_in_this_method": false}, "notes_on_the_results": {"notes": ["By Löwdin's projections, B's p orbital along the axis of Vzz holds 0.52 electrons, and the two across it 0.64 each on average. These counts move charge from anions to cations, so they compare only between sites with like neighbours, and to about 0.03 electron. In our tests an imbalance of under 0.2 electron followed the gradient poorly.", "Where the asymmetry is near 1, Vzz's sign and axis say little.", "The remaining notes are on the crystal's structure and ground state.", "The magnetic order is undecided, since the lowest states are too close to rank with confidence.", "The gap depends on the order: in r²SCAN and on the same k-points, another state, with opposed spins and no net moment, has a gap that is 0.08 eV wider."]}, "run_times": {"this_property": ["r²SCAN single point with electric field gradients (10 atoms, 8×8×8 k-mesh, spin-polarised): 22 s on 16 vCPUs (Intel Xeon).", "r²SCAN single point (10 atoms, 8×8×8 k-mesh, spin-polarised): 26 s on 16 vCPUs (Intel Xeon).", "Together these used 13 vCPU-minutes."]}}